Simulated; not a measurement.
{"formula": "MgCdTe2", "space_group": "Cm", "property": "point defect", "of": {"defect": "Te on Cd's site", "site": ["Cd", "2a", 0.7504, 0, 0.2471]}, "method": {"name": "HSE06 supercell at one k-point, with the atoms held where r²SCAN+rVV10 left them after a search in PBEsol, and corrected for its size", "program": "VASP 6.6.1, with our DFT code for the band gap and the permittivities, and pydefect 0.10.1 for the correction", "known_error": "This sort of defect wasn't checked systematically, but donors' levels deeper than 0.1 eV were 0.3 eV from measured ones on average, and anion vacancies' 0.5 eV."}, "notes": ["Charges from +4 to −2 were calculated, in a supercell of 48 atoms whose images lie 12.1 Å apart. There, at one mean-value k-point, away from Γ, VASP relaxed 31 defect structures with PBEsol, and then, with r²SCAN+rVV10, the best at each charge that the defect held. A relaxation stops, often at its first step in the second functional, once it is predicted to gain under 4 meV more in the first or 8 meV in the second, and that gain is counted. One that runs out of steps may have up to 50 meV left. The size correction (after Kumagai and Oba) uses a static permittivity of 8.6 to 8.7 by axis. Of two sites it is on the one that is lowest at a charge of +4, by 0.02 eV in PBEsol. Its other charges were started only there, and on another site its levels may differ.", "Only the nearest neighbours are listed, so longer bonds may be left out.", "The remaining notes are on the crystal's structure and ground state.", "The gap in r²SCAN+rVV10 is typically 20 to 30% too narrow, by our tests.", "With spin–orbit coupling a gap in r²SCAN+rVV10 is usually too narrow, so it needn't be nearer the real one than the gap without."], "structure": {"cell": {"a": 15.197, "b": 4.586, "c": 7.92, "beta": 100.07}, "sites": [["Mg", "2a", 0, 0, 0], ["Mg", "2a", 0.2507, 0, 0.7508], ["Cd", "2a", 0.5011, 0, 0.5003], ["Cd", "2a", 0.7504, 0, 0.2471], ["Te", "2a", 0.065, 0, 0.6922], ["Te", "2a", 0.3123, 0, 0.4398], ["Te", "2a", 0.5613, 0, 0.1826], ["Te", "2a", 0.814, 0, 0.9322]], "relaxed_in": "r²SCAN+rVV10", "starting_structure": "a calculated one from the Alexandria database"}, "values": {"host_band_gap_eV": 2.39, "stable_charges": [2, 1, 0, -2], "further_charges_may_be_stable": true, "transition_levels": [{"charges": "+2/+1", "above_valence_band_eV": 0.31, "below_conduction_band_eV": 2.08}, {"charges": "+1/0", "above_valence_band_eV": 0.65, "below_conduction_band_eV": 1.74}, {"charges": "0/-2", "above_valence_band_eV": 1.66, "below_conduction_band_eV": 0.73}]}, "ground_state": {"method": "r²SCAN+rVV10", "program": "our DFT code", "energy_above_hull_meV_per_atom": 2, "magnetic_order": "none"}, "notes_on_the_results": {"notes": ["VASP then ran HSE06 on five of the defect's structures and on the perfect cell, with the atoms held. Those are the states that were stable in r²SCAN or might become so, and the hybrid hasn't tested any other charge. The valence-band top is the perfect cell's highest level, moved by r²SCAN's step from its k-point to the true top, and the gap of 2.4 eV is HSE06's by our DFT code. These values leave out spin–orbit coupling, which narrows the ground state's gap by 0.25 eV.", "As the Fermi level rises through the gap, the defect's charge goes from +2 to +1, then 0, then −2. (+2/+1) lies 0.31 eV above the valence-band top and 2.08 eV below the conduction-band bottom. (+1/0) lies 0.65 eV above the valence-band top and 1.74 eV below the conduction-band bottom. (0/−2) lies 1.66 eV above the valence-band top and 0.73 eV below the conduction-band bottom. It takes more than one electron at once, but there the charge −1 lies 0.04 eV higher, so near that a negative U isn't shown.", "Counting from the valence-band top, the study from r²SCAN+rVV10's energies, in the same gap, has (+2/+1) at 0.28 eV; (+1/0) at 0.71 eV; (0/−1) at 1.59 eV; (−1/−2) at 1.64 eV.", "At a charge of +2, it has 4 Te at 2.94 to 3.01 Å, where Cd had 4 Te at 2.83 Å. At a charge of +1, with one unpaired electron and 88% of the atoms' spin on two Te, it has 4 Te at 2.94 to 3.38 Å, where Cd had 4 Te at 2.83 Å, and lies 0.7 Å off the site. At a charge of 0, it has 3 Te at 2.95 Å, where Cd had 4 Te at 2.83 Å (of which 1 Te is now 3.70 Å away), and lies 1.1 Å off the site. At a charge of −2, it has 2 Te at 2.84 to 3.16 Å and 2 Mg at 2.90 Å, where Cd had 4 Te at 2.83 Å (of which 2 Te are now 3.86 Å away), and lies 1.8 Å off the site, and one Te atom has moved 1.3 Å away from the defect's site."]}, "run_times": {"this_property": ["Our DFT code, r²SCAN single point, 2 runs (8 atoms): 9 s (36 k-points) and 25 s (128 k-points) on 4 vCPUs.", "Our DFT code, r²SCAN single point with band energies (8 atoms, 36 k-points, bands at 100 k-points): 13 s on 16 vCPUs (AMD EPYC).", "Our DFT code, r²SCAN single point with band energies, 4 runs (8 atoms): from 8 s (36 k-points, bands at 10 k-points) to 24 s (80 k-points, bands at 4 k-points) on 4 vCPUs (AMD EPYC), summing to 51 s.", "Our DFT code, HSE06 single point with band energies (8 atoms, 36 k-points, bands at 1 k-point): 64 s on 16 vCPUs (AMD EPYC).", "Our DFT code, r²SCAN DFPT Γ-point phonons, permittivity and Born charges with their ground state (8 atoms, 72 k-points, further k-points of its own for the field's response): 1.8 min on 16 vCPUs (AMD EPYC).", "pydefect, finite-size charge corrections, 32 runs: 2 to 3 s each on 4 vCPUs (AMD EPYC), summing to 69 s.", "Its runs, timed or not, include those on the perfect crystal, and the semilocal search for the defect's structures."]}}